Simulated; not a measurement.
{"formula": "NaHoCdCl6", "space_group": "P-31c", "property": "band gap", "method": {"name": "HSE06, without phonons or spin–orbit coupling", "program": "our DFT code"}, "notes": ["Real 4f levels can lie within the gap, and absorb light below it.", "The remaining notes are on the crystal's structure and ground state.", "Ho is calculated as trivalent, with its 4f electrons held in the core, so their moment and levels are left out. Its PAW file is pslibrary's, regenerated with an added f projector that was set by agreement with VASP."], "structure": {"cell": {"a": 6.674, "c": 12.105}, "sites": [["Na", "2b", 0, 0, 0], ["Ho", "2c", "1/3", "2/3", 0.25], ["Cd", "2d", "2/3", "1/3", 0.25], ["Cl", "12i", 0.0009, 0.3502, 0.1279]], "relaxed_in": "r²SCAN+rVV10", "starting_structure": "a calculated one from the Alexandria database"}, "values": {"band_gap_eV": 5.76, "gap_type": "direct", "valence_top_at": "Γ", "conduction_bottom_at": "Γ", "least_direct_gap_eV": 5.76}, "ground_state": {"method": "r²SCAN+rVV10", "program": "our DFT code", "energy_above_hull_meV_per_atom": 6, "band_gap_eV": 4.94, "magnetic_order_without_4f_moments": "none"}, "notes_on_the_results": {"on_the_method": {"known_error": "In our tests on ten ionic halides to which it gave 4 to 6 eV, HSE06 was 1.1 to 2.6 eV narrower than the measured band gap."}}, "run_times": {"this_property": ["Our DFT code, HSE06 single point with band energies (18 atoms, 12 k-points, bands at 4 k-points): 89 s on 16 vCPUs (Intel Xeon)."]}}